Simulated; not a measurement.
{"formula": "BaSn2S5", "space_group": "Pccn", "property": "an insulator's gap by GW with its levels iterated, and r²SCAN's screening held", "method": {"name": "evGW₀, starting from the crystal as relaxed in r²SCAN+rVV10", "program": "VASP 6.6.1; our DFT code", "as_run": ["evGW₀, by VASP on top of our DFT code's G₀W₀, on the structure that r²SCAN+rVV10 relaxed in our DFT code, without spin–orbit coupling or phonons. The levels in G are iterated, while the orbitals and the screening stay r²SCAN's."], "by_quantity": ["band gap, least direct gap: evGW₀"], "in_general": "The quasiparticle levels are put back into the Green's function until they reproduce themselves, while the orbitals and the screening stay r²SCAN's. That suits s and p semiconductors, and fails where r²SCAN's bands are poor. Spin–orbit coupling and phonons are left out. On nine simple solids it missed measured gaps, with phonons' effect removed, by 0.1 eV on average and 0.4 at worst. Our DFT code calculates the first step and VASP the further cycles. Our own scripts extrapolate the first step in plane waves and k-points, add the cycles' change, and interpolate onto denser bands."}, "notes": ["evGW₀, by VASP on top of our DFT code's G₀W₀, on the structure that r²SCAN+rVV10 relaxed in our DFT code, without spin–orbit coupling or phonons. The levels in G are iterated, while the orbitals and the screening stay r²SCAN's."], "values": {"band_gap_by_evGW₀_in_eV": 2.89, "least_direct_gap_by_evGW₀_in_eV": 2.99}, "structure": {"cell": {"a": 6.673, "b": 10.693, "c": 11.352}, "sites": [["Ba", "4c", 0.25, 0.25, 0.1979], ["Sn", "8e", 0.2463, 0.5597, 0.4716], ["S", "4d", 0.25, 0.75, 0.3438], ["S", "8e", 0.0499, 0.5287, 0.6505], ["S", "8e", 0.0708, 0.1357, 0.4364]], "relaxed_in": "r²SCAN+rVV10", "starting_structure": "a measured one from the Crystallography Open Database"}, "notes_on_the_results": {"notes": ["Band gap by evGW₀: 2.89 eV, indirect, from a point near k = (0, 0, 0.39) to Γ. At their nearest, the two edges' k-points lie 0.22 Å⁻¹ apart. The least direct gap is 2.99 eV, at Γ. Here k is in the reciprocal axes of the conventional cell.", "Between the two edge states r²SCAN gives a gap of 1.99 eV, one step of GW from it gives 2.75 and evGW₀ gives 2.89.", "One step keeps only the share Z of the correction, 0.76 at the top and 0.79 at the bottom, and iterating the levels restores part of the rest.", "Convergence: the first step is our DFT code's, extrapolated in its k-mesh and basis, with a remainder that is fitted to higher cutoffs in small cells. What the cycles add to it is VASP's, on 2 k-points with the screening cut off at 100 eV. The numerical error is about ±0.10 eV, its largest part from the first step's extrapolations.", "Spin–orbit coupling changes r²SCAN's gap by under 0.02 eV, which isn't included."], "on_the_method": {"caveats": ["The numerical error is about ±0.10 eV, its largest part from the first step's extrapolations."], "uncertainty_of_the_calculation": {"band gap": "0.1 eV"}}}, "run_times": {"this_calculation": ["Our DFT code, G₀W₀@r²SCAN quasiparticle energies with their ground state, 3 runs (32 atoms): from 33 s (4 k-points, 1,975 bands, 100 eV screening cutoff) to 85 s (8 k-points, 1,975 bands, 100 eV screening cutoff) on 16 vCPUs (AMD EPYC), summing to 2.8 min.", "Our DFT code, G₀W₀@r²SCAN quasiparticle energies with their ground state (32 atoms, 2 k-points, 1,975 bands, 100 eV screening cutoff): 2.1 min on 4 vCPUs (Intel Xeon).", "Our DFT code, G₀W₀@r²SCAN quasiparticle energies with their ground state, 2 runs (32 atoms, 2 k-points): 63 s (4,066 bands, 165 eV screening cutoff) and 4.7 min (7,879 bands, 260 eV screening cutoff) on 60 vCPUs (AMD EPYC).", "Our DFT code, r²SCAN+rVV10 single point with band energies (32 atoms, 12 k-points, bands at 1 k-point): 14 s on 4 vCPUs (AMD EPYC).", "Our DFT code, r²SCAN single point (32 atoms, 12 k-points): 22 s on 4 vCPUs (AMD EPYC).", "Our DFT code, r²SCAN single point (32 atoms, 54 k-points): 13 s on 16 vCPUs (AMD EPYC).", "Our DFT code, r²SCAN single point with band energies, 3 runs (32 atoms, 12 k-points): from 9 s (bands at 7 k-points) to 22 s (bands at 48 k-points) on 16 vCPUs (AMD EPYC), summing to 45 s.", "Our DFT code, r²SCAN single point with band energies (32 atoms, 12 k-points, bands at 2 k-points): 14 s on 4 vCPUs (AMD EPYC).", "Our DFT code, r²SCAN+SOC single point with band energies (32 atoms, 12 k-points, with a search for the band edges over many further k-points): 59 s on 16 vCPUs (Intel Xeon)."]}}